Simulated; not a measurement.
{"formula": "Y2ScAg2", "space_group": "P4/mbm", "property": "plasma frequency and Fermi velocity", "method": {"name": "r²SCAN", "program": "The DFT code and BoltzTraP2 26.3.1", "known_error": "In our tests on 28 metals, its plasma frequencies missed the measured ones by 13% in the median and were mostly too high, most of all in the magnets Fe and FeSn, at 1.7 and 2.6 times the measured."}, "notes": ["BoltzTraP2 interpolated the bands from 565 irreducible k-points. The sums over the Fermi surface are at 300 K, without spin–orbit coupling. The plasma frequency is Drude's, unscreened. All electrons are taken to have one mean free path λ, which isn't calculated. Correlations that make electrons heavier are left out.", "These are the figures of the magnetic order that is given, and can change much with that order.", "The remaining notes are on the crystal's structure and ground state.", "r²SCAN can give a metal moments that are too large, or that the real one lacks, and can choose the wrong order."], "caution": "The crystal's structure or ground state is in some doubt; see the notes after the results.", "values": {"plasma_frequency_eV": 2.52, "rms_fermi_velocity_1e5_m_per_s": 2.56, "resistivity_times_mean_free_path_1e-16_ohm_m2": 21.3, "lowest_plasma_frequency_eV": 2.29, "highest_plasma_frequency_eV": 2.93, "resistivity_times_mean_free_path_along_best_axis_1e-16_ohm_m2": 16.7, "resistivity_times_mean_free_path_along_worst_axis_1e-16_ohm_m2": 24.7, "spin_polarisation_of_current_percent": -7}, "structure": {"cell": {"a": 8.105, "c": 3.791}, "sites": [["Y", "4g", 0.168, 0.668, 0], ["Sc", "2b", 0, 0, 0.5], ["Ag", "4h", 0.3713, 0.8713, 0.5]], "relaxed_in": "r²SCAN", "starting_structure": "a calculated one from the Alexandria database"}, "ground_state": {"method": "r²SCAN", "program": "dft", "energy_above_hull_meV_per_atom": 62, "magnetic_order": "ferromagnetic", "kind_of_order_is_decided_in_this_method": false}, "notes_on_the_results": {"notes": ["The plasma frequency is 2.29 eV in the ab plane and 2.93 along c, with a root mean square of 2.52.", "The resistivity times λ is 24.7 × 10⁻¹⁶ Ω m² in the ab plane and 16.7 along c, with a harmonic mean of 21.3.", "The mean plasma frequency is 1.72 eV for the majority spin and 1.85 eV for the minority spin, which add in squares. In these sums the two spins have 0.47 and 0.45 states per eV and atom, with root-mean-square velocities of 2.44 and 2.68 × 10⁵ m/s. With one relaxation time, the current's spin polarisation is 7%, in favour of the minority spin.", "The remaining notes are on the crystal's structure and ground state.", "The magnetic order is undecided, since the lowest states are too close to rank with confidence."]}, "run_times": {"this_property": ["r²SCAN single point with band energies, 8 runs (10 atoms, 448 k-points, spin-polarised): from 19 s (bands at 42 k-points) to 44 s (bands at 320 k-points) on 16 vCPUs (AMD EPYC), summing to 4.3 min.", "BoltzTraP2, band interpolation and Boltzmann transport, 4 runs (10 atoms): from 6 s (22 bands, 42 irreducible k-points) to 9 s (22 bands, 565 irreducible k-points) on 4 vCPUs (AMD EPYC), summing to 27 s.", "Together these used 70 vCPU-minutes."]}}